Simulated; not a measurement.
{"formula": "Zr5ZnBi3", "space_group": "P6_3/mcm", "property": "orbital make-up of the electronic states", "method": {"name": "r²SCAN, with Löwdin's projections of the states", "program": "our DFT code", "known_error": "In our tests on 61 crystals, our DFT code and VASP agreed within 0.05 eV on a centre and 1 point on a share nine times in ten, but another choice of orbitals often changes a share by 10 to 60% of itself, and typically moves a centre by 0.1 eV, or by 0.3 for an early metal's d and 0.7 for a metal's p."}, "notes": ["Our DFT code projects the states on free atoms' orbitals, made orthogonal by Löwdin's method, and our own script averages over energy, so counts and shares are approximate.", "A shell's centre is the mean energy of the middle 80% of its filled states, over all its element's atoms, and its marks are the means around their 10% and 90% points. Its count includes its share of the bonds, so a formally empty shell has one too.", "In our tests against measurement (in arXiv:1505.05245 and arXiv:2007.11150), r²SCAN put the d states of Zn and Cd 1.6 to 3.2 eV too high.", "Energies are from the Fermi level, and states are counted down to −17 eV. A shell may have gaps between its marks, so its centre is a mean and needn't be a level. Weight in a distant band can pull a mark far out, and the centre too.", "Densities of states are of both spins, and are converged to about 5%, except beside narrow peaks and in dips. Those at the Fermi level are averaged over about 0.1 eV, so beside a steep edge they take in its tail.", "The rest of the states lies in shells that aren't named, such as most elements' outer s, or in no orbital, as between the atoms. Most metals' empty p shells aren't projected on, so their neighbours' counts and shares take in part of that weight.", "These states are calculated without spin–orbit coupling, which would split Bi 6p."], "values": {"filled_shells": {"Zr 4d": {"electrons_per_atom": 3.4, "centre_eV": -1.94, "lower_mark_eV": -5.5, "upper_mark_eV": -0.4}, "Zn 3d": {"electrons_per_atom": 9.9, "centre_eV": -7.4, "lower_mark_eV": -7.6, "upper_mark_eV": -7.2}, "Bi 6s": {"electrons_per_atom": 1.6, "centre_eV": -11.89, "lower_mark_eV": -12.6, "upper_mark_eV": -9.9}, "Bi 6p": {"electrons_per_atom": 3.5, "centre_eV": -3.68, "lower_mark_eV": -5.4, "upper_mark_eV": -2.2}}, "states_at_the_fermi_level_per_eV_per_atom": 0.44, "mean_states_per_eV_per_atom_in_ranges_from_the_fermi_level": {"−1.5 to 0 eV": 0.73, "−0.3 to 0 eV": 0.48, "0 to 0.3 eV": 0.44, "0 to 1.5 eV": 0.63}, "shares_at_the_fermi_level_percent": {"Zr 4d": 82, "Bi 6p": 5, "Bi 6s": 1, "the rest": 11}, "states_at_the_fermi_level_per_eV_per_atom_of_its_element": {"Zr 4d": 0.65, "Zn 3d": 0.015, "Bi 6s": 0.016, "Bi 6p": 0.07}}, "structure": {"cell": {"a": 8.81, "c": 5.925}, "sites": [["Zr", "4d", "1/3", "2/3", 0], ["Zr", "6g", 0.2638, 0, 0.25], ["Zn", "2b", 0, 0, 0], ["Bi", "6g", 0.6142, 0, 0.25]], "relaxed_in": "r²SCAN", "starting_structure": "a guess, made by putting other elements into another crystal's structure, and relaxing or resizing it with learned potentials"}, "ground_state": {"method": "r²SCAN", "program": "our DFT code", "energy_above_hull_meV_per_atom": 0, "magnetic_order": "none"}, "notes_on_the_results": {"notes": ["Within 1.5 eV of the Fermi level the density of states, per eV and atom and averaged over about 0.1 eV, is highest (1.09) at the upper end of that range. Within 1.5 eV of the Fermi level it is lowest (0.36) at +0.65 eV."]}, "run_times": {"this_property": ["Our DFT code, r²SCAN single point with density of states (18 atoms, 150 k-points, 891-point k-mesh for the density of states): 37 s on 16 vCPUs (AMD EPYC)."]}}